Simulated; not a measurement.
{"material": "RhSi on AlGaN₂(10-10)", "family": "contacts to nitride semiconductors", "design": {"semiconductor": "AlGaN2", "face": "(10-10)", "contact": "RhSi"}, "name": "RhSi on AlGaN₂(10-10)", "semiconductor": "AlGaN2", "semiconductor_face": "(10-10)", "contact": "RhSi", "contact_structure": "FeSi type", "contact_space_group": "P2_13", "spin": "none, so any magnetic order is left out", "terminating_element": null, "segregated_element": null, "method": "Periodic cells of alternating semiconductor and contact, each with two interfaces and its own orientation of the contact, which takes the strain. The learned potential PET-MAD chose each cell's endings and arrangement. Our DFT code then relaxed all but the semiconductor's middle in r²SCAN (PAW, 480 eV). A barrier joins r²SCAN's Fermi level to the bulk's HSE06 band edges through the electrostatic potential in that middle, with spin–orbit coupling in the valence edge. It is the named face's, and the interface energy is the mean of that face's and the opposite one's. The interface energy is against the bulk semiconductor and the strained contact, whose strain energy is the learned potential's, at the chemical potentials given, which are in the middle of any range that is left free, and against the pure element for any added atoms. That with no reservoir has each cell at the potentials that favour it least, of those that the two crystals allow with the difference between the two mixed elements held as given. A relaxation has settled once its forces are under 0.12 eV/Å and the next step promises under 0.03 eV, or once they are under 0.35 eV/Å and two steps have gained under 0.03 eV.", "check_against_measurements": {"summary": "This method failed its comparison with measurements on such contacts. Against published electron barriers of 13 contacts on GaN and AlN, it was 1.16 eV off (root mean square), though studies of n-type and p-type layers differ by more than that among themselves. Within one study, the difference between two contacts was 1.00 eV off, which is worse than the 0.42 eV of predicting none. AlGaN₂, BN, most compounds and interface energies are unchecked. That comparison came before the search was made to favour stoichiometric faces, and a rerun of most of its cases was still worse than predicting none. The calculated gaps of GaN and AlN are 3.15 and 5.61 eV, against a measured 3.43 (Liu et al., MRS Proceedings) and 6.02 (Physical Review B 82, 075208, 2010). So these values are this method's, and aren't known to be a real contact's.", "properties": {}}, "notes": ["this face is nonpolar, but the ordered crystal's two sides differ, so the barrier is one side's, and is rough, as the potential's slope in the semiconductor's middle is followed in a straight line to the face", "every interface is clean and at 0 K; the search lets the outer 3 to 4 Å of each crystal mix, which for a reactive metal can take up most or all of the contact, as that may be only 11 Å thick", "the search is short and can miss the lowest arrangement, and the barriers have no image lowering or band bending", "the k-mesh is shifted to leave out the zone's centre, so states at a band's very edge aren't sampled; a negative barrier means that the Fermi level lies in the band, and its size is rough", "VASP supplied the band edges' small steps from the k-mesh to the true extrema, and the spin–orbit shift", "the two mixed elements' chemical potentials differ as the energies of formation of AlN and GaN do, or as nearly as the contact allows", "in choosing the cells, any more or less N than a stoichiometric face has was priced at whichever end of the semiconductor's range of chemical potentials favours it least", "AlGaN₂ is an ordered crystal, which stands for the alloy with equal parts"], "electron_barrier_eV": 1.86, "hole_barrier_eV": 2.32, "hse06_band_gap_eV": 4.18, "interface_energy_J_per_m2": 1.73, "interface_energy_with_no_reservoir_J_per_m2": 1.83, "values_are": "means over the cells", "cells_without_a_result": 0, "barrier_standard_error_eV": 0.19, "barrier_standard_error_is": "from the 0.27 eV by which such a contact's cells usually scatter", "chemical_potentials_against_the_elements_eV": {"Al": -2.6, "Ga": -0.65, "N": -0.65, "Rh": -0.81, "Si": -0.81}, "cells": [{"contact_face": "(100)", "contact_strains_percent": [2.6, -5.0], "area_angstrom2": 64.1, "formula": "Al36Ga40N76Rh39Si38", "electron_barrier_eV": 1.89, "hole_barrier_eV": 2.3, "interface_energy_J_per_m2": 1.7, "rough_electron_barrier_at_the_opposite_face_eV": 2.07, "k_mesh": [4, 4, 1], "largest_force_eV_per_angstrom": 0.115, "relaxation_settled": true, "thickest_mixed_layer_angstrom": 0.0, "contact_atoms": 77, "contact_atoms_over_3.6_angstrom_from_the_semiconductors": 53, "structure_from_the_learned_potential": {"lattice_angstrom": [[-6.291, 0.0, 0.0], [-3.145, -10.195, 0.0], [0.516, -3.114, 42.367]], "species": ["Rh", "Rh", "Rh", "Si", "Si", "Si", "Rh", "Si", "Rh", "Si", "Rh", "Si", "Rh", "Rh", "Rh", "Si", "Si", "Ga", "Ga", "Ga", "N", "N", "Ga", "N", "N", "N", "N", "Al", "N", "N", "Al", "Al", "Al", "Ga", "Ga", "Ga", "N", "N", "N", "Ga", "N", "N", "N", "Al", "Al", "N", "Al", "Al", "N", "N", "N", "N", "N", "Ga", "Ga", "Ga", "Ga", "Al", "N", "Al", "N", "Al", "N", "Al", "N", "Ga", "N", "Ga", "N", "Ga", "N", "Ga", "N", "Al", "N", "Al", "N", "Al", "N", "Al", "N", "Ga", "N", "Ga", "N", "Ga", "N", "Ga", "N", "Al", "N", "Al", "N", "Al", "N", "Al", "N", "Ga", "N", "Ga", "N", "Ga", "N", "Ga", "N", "Al", "N", "Al", "N", "Al", "N", "Al", "N", "Ga", "N", "Ga", "N", "Ga", "N", "Ga", "N", "Al", "N", "Al", "N", "Al", "N", "Al", "N", "Ga", "N", "Ga", "N", "Ga", "N", "Ga", "N", "Al", "Al", "Al", "Al", "N", "N", "N", "N", "N", "N", "Ga", "Ga", "N", "Ga", "N", "Ga", "Al", "N", "Al", "Al", "Al", "N", "N", "N", "N", "N", "Ga", "N", "N", "Ga", "Ga", "Ga", "Si", "Si", "Si", "Rh", "Rh", "Si", "Rh", "Rh", "Si", "Rh", "Si", "Rh", "Rh", "Rh", "Si", "Si", "Rh", "Si", "Si", "Si", "Si", "Rh", "Rh", "Rh", "Rh", "Rh", "Rh", "Si", "Si", "Si", "Si", "Si", "Si", "Rh", "Rh", "Rh", "Rh", "Rh", "Rh", "Si", "Si", "Si", "Si", "Si", "Si", "Rh", "Rh", "Rh", "Rh", "Rh", "Rh", "Si", "Si", "Si", "Si", "Si", "Si", "Rh", "Rh", "Rh"], "cartesian_positions_angstrom": [[-6.395, -7.506, -17.111], [-3.322, -3.683, -16.958], [-6.463, -0.654, -16.861], [-5.482, -9.846, -16.548], [-5.493, -2.958, -16.469], [-8.037, -9.086, -16.191], [-7.191, -4.65, -16.072], [-3.242, -5.811, -15.988], [-3.968, -8.11, -15.903], [-1.687, -2.349, -15.89], [-3.999, -1.211, -15.536], [-5.592, -6.416, -15.209], [-7.877, -7.1, -14.829], [-4.789, -4.328, -14.61], [-1.581, -0.564, -14.29], [-7.756, -9.81, -13.907], [-1.553, -4.933, -13.868], [-3.142, -2.364, -13.281], [-6.409, -2.377, -13.242], [-3.267, -7.775, -13.242], [-3.011, -4.33, -13.144], [-9.294, -9.761, -13.085], [-6.194, -7.668, -13.116], [-6.422, -4.336, -13.05], [-6.286, -9.606, -13.012], [-3.187, -6.991, -11.445], [-3.168, -1.886, -11.384], [-3.163, -5.071, -11.383], [-6.284, -1.903, -11.359], [-6.271, -6.954, -11.346], [-6.284, -5.055, -11.31], [-6.27, -0.031, -11.278], [-3.126, -0.013, -11.252], [-7.881, -7.641, -10.473], [-1.587, -2.577, -10.464], [-4.717, -2.568, -10.451], [-4.706, -4.52, -10.445], [-1.595, -4.538, -10.436], [-4.695, -9.609, -10.413], [-4.709, -7.648, -10.425], [-7.855, -9.603, -10.4], [-1.577, -1.894, -8.651], [-7.873, -6.989, -8.653], [-4.712, -5.09, -8.615], [-7.872, -5.096, -8.616], [-4.718, -1.891, -8.64], [-1.564, 0.002, -8.596], [-4.715, 0.007, -8.592], [-4.714, -6.983, -8.628], [-6.293, -4.519, -7.726], [-6.285, -9.613, -7.709], [-3.147, -4.515, -7.714], [-3.143, -9.616, -7.703], [-6.294, -2.555, -7.724], [-6.296, -7.649, -7.722], [-3.146, -2.552, -7.718], [-3.143, -7.653, -7.712], [-3.145, -5.088, -5.893], [-3.145, -6.982, -5.907], [-6.29, -5.088, -5.898], [-6.293, -6.982, -5.912], [-3.145, -10.189, -5.888], [-6.292, -1.889, -5.912], [-6.289, -10.186, -5.89], [-3.145, -1.885, -5.909], [-4.718, -7.645, -4.994], [-4.718, -9.611, -4.994], [-7.864, -7.645, -4.994], [-7.864, -9.611, -4.994], [-1.573, -2.548, -4.994], [-1.573, -4.514, -4.994], [-4.718, -2.548, -4.994], [-4.718, -4.514, -4.994], [-1.573, -5.086, -3.178], [-7.864, -6.978, -3.178], [-4.718, -5.086, -3.178], [-4.718, -6.978, -3.178], [-7.864, -10.184, -3.178], [-4.718, -1.881, -3.178], [-4.718, -10.184, -3.178], [-1.573, -1.881, -3.178], [-3.145, -7.645, -2.27], [-3.145, -9.611, -2.27], [-6.291, -7.645, -2.27], [-6.291, -9.611, -2.27], [-6.291, -2.548, -2.27], [-6.291, -4.514, -2.27], [-3.145, -2.548, -2.27], [-3.145, -4.514, -2.27], [-6.291, -5.086, -0.454], [-6.291, -6.978, -0.454], [-3.145, -5.086, -0.454], [-3.145, -6.978, -0.454], [-6.291, -10.184, -0.454], [-3.145, -1.881, -0.454], [-3.145, -10.184, -0.454], [-6.291, -1.881, -0.454], [-7.864, -7.645, 0.454], [-7.864, -9.611, 0.454], [-4.718, -7.645, 0.454], [-4.718, -9.611, 0.454], [-4.718, -2.548, 0.454], [-4.718, -4.514, 0.454], [-1.573, -2.548, 0.454], [-1.573, -4.514, 0.454], [-4.718, -5.086, 2.27], [-4.718, -6.978, 2.27], [-1.573, -5.086, 2.27], [-7.864, -6.978, 2.27], [-4.718, -10.184, 2.27], [-1.573, -1.881, 2.27], [-7.864, -10.184, 2.27], [-4.718, -1.881, 2.27], [-6.291, -7.645, 3.178], [-6.291, -9.611, 3.178], [-3.145, -7.645, 3.178], [-3.145, -9.611, 3.178], [-3.145, -2.548, 3.178], [-3.145, -4.514, 3.178], [-6.291, -2.548, 3.178], [-6.291, -4.514, 3.178], [-3.145, -5.086, 4.994], [-3.145, -6.978, 4.994], [-6.291, -5.086, 4.994], [-6.291, -6.978, 4.994], [-3.145, -10.184, 4.994], [-6.291, -1.881, 4.994], [-6.291, -10.184, 4.994], [-3.145, -1.881, 4.994], [-4.72, -7.643, 5.892], [-4.715, -9.609, 5.899], [-7.862, -7.641, 5.892], [-7.864, -9.605, 5.893], [-1.57, -2.544, 5.902], [-1.576, -4.508, 5.912], [-4.717, -2.548, 5.894], [-4.722, -4.511, 5.913], [-4.712, 0.012, 7.688], [-1.558, 0.009, 7.7], [-7.878, -5.081, 7.718], [-4.734, -5.084, 7.721], [-4.728, -6.975, 7.721], [-7.866, -6.974, 7.72], [-4.706, -1.883, 7.721], [-1.555, -1.887, 7.742], [-6.283, -9.602, 8.58], [-3.132, -9.611, 8.612], [-3.152, -7.647, 8.595], [-6.295, -7.641, 8.616], [-3.165, -4.509, 8.648], [-3.139, -2.552, 8.622], [-6.312, -4.514, 8.652], [-6.263, -2.549, 8.638], [-3.161, 0.001, 10.354], [-3.162, -6.955, 10.413], [-6.226, -0.002, 10.416], [-6.361, -5.082, 10.452], [-3.194, -5.076, 10.45], [-3.12, -1.886, 10.448], [-6.311, -6.966, 10.472], [-6.199, -1.887, 10.478], [-4.704, -9.61, 11.214], [-7.821, -9.59, 11.252], [-7.893, -7.673, 11.288], [-4.806, -4.493, 11.366], [-1.64, -4.461, 11.363], [-1.518, -2.434, 11.382], [-4.718, -7.589, 11.398], [-4.634, -2.492, 11.496], [-1.836, -0.007, 12.834], [-4.824, -4.894, 13.113], [-1.685, -4.353, 13.16], [-7.274, -9.971, 13.374], [-4.161, -7.01, 13.688], [-8.285, -7.86, 13.8], [-1.334, -2.03, 13.803], [-3.762, -3.13, 14.174], [-5.459, -1.608, 14.026], [-6.761, -6.05, 14.316], [-5.782, -8.436, 14.458], [-3.549, -9.621, 14.632], [-5.971, -3.644, 15.712], [-2.767, -0.458, 15.842], [-4.822, -6.04, 15.86], [-7.948, -9.521, 15.983], [-2.644, -7.171, 15.996], [-1.886, -2.761, 16.006], [-7.439, -5.427, 16.562], [-4.34, -2.152, 16.652], [-4.248, -8.955, 16.852], [-3.468, -4.391, 16.858], [-6.547, -1.082, 16.961], [-6.384, -7.788, 16.788], [-7.433, -3.563, 18.212], [-4.261, -0.034, 18.237], [-4.268, -6.82, 18.283], [-5.292, -4.521, 18.356], [-2.148, -1.104, 18.339], [-8.38, -7.858, 18.324], [-5.858, -1.679, 19.194], [-5.87, -8.466, 19.177], [-2.738, -5.088, 19.183], [-6.78, -6.21, 19.271], [-3.631, -2.755, 19.261], [-3.618, -9.535, 19.245], [-5.887, -3.761, 20.615], [-2.707, -0.304, 20.593], [-2.716, -7.13, 20.643], [-4.886, -6.148, 20.746], [-1.732, -2.738, 20.721], [-8.023, -9.513, 20.741], [-7.411, -5.55, 21.61], [-4.29, -2.15, 21.553], [-4.262, -8.938, 21.624], [-3.374, -4.431, 21.625], [-6.534, -1.039, 21.593], [-6.547, -7.861, 21.694], [-7.39, -3.439, 23.02], [-4.285, -0.207, 22.945], [-4.288, -6.899, 22.982], [-5.257, -4.491, 23.192], [-2.105, -1.138, 23.1], [-8.393, -7.899, 23.267], [-5.903, -1.632, 24.069], [-5.86, -8.535, 24.002], [-2.705, -5.061, 23.866], [-6.761, -6.152, 24.027], [-3.615, -2.882, 24.087], [-3.59, -9.564, 24.039]]}, "structure_relaxed_in_r2scan": {"lattice_angstrom": [[-6.291, 0.0, 0.0], [-3.145, -10.195, 0.0], [0.567, -3.117, 42.345]], "species": ["Rh", "Rh", "Rh", "Si", "Si", "Si", "Rh", "Si", "Rh", "Si", "Rh", "Si", "Rh", "Rh", "Rh", "Si", "Si", "Ga", "Ga", "Ga", "N", "N", "Ga", "N", "N", "N", "N", "Al", "N", "N", "Al", "Al", "Al", "Ga", "Ga", "Ga", "N", "N", "N", "Ga", "N", "N", "N", "Al", "Al", "N", "Al", "Al", "N", "N", "N", "N", "N", "Ga", "Ga", "Ga", "Ga", "Al", "N", "Al", "N", "Al", "N", "Al", "N", "Ga", "N", "Ga", "N", "Ga", "N", "Ga", "N", "Al", "N", "Al", "N", "Al", "N", "Al", "N", "Ga", "N", "Ga", "N", "Ga", "N", "Ga", "N", "Al", "N", "Al", "N", "Al", "N", "Al", "N", "Ga", "N", "Ga", "N", "Ga", "N", "Ga", "N", "Al", "N", "Al", "N", "Al", "N", "Al", "N", "Ga", "N", "Ga", "N", "Ga", "N", "Ga", "N", "Al", "N", "Al", "N", "Al", "N", "Al", "N", "Ga", "N", "Ga", "N", "Ga", "N", "Ga", "N", "Al", "Al", "Al", "Al", "N", "N", "N", "N", "N", "N", "Ga", "Ga", "N", "Ga", "N", "Ga", "Al", "N", "Al", "Al", "Al", "N", "N", "N", "N", "N", "Ga", "N", "N", "Ga", "Ga", "Ga", "Si", "Si", "Si", "Rh", "Rh", "Si", "Rh", "Rh", "Si", "Rh", "Si", "Rh", "Rh", "Rh", "Si", "Si", "Rh", "Si", "Si", "Si", "Si", "Rh", "Rh", "Rh", "Rh", "Rh", "Rh", "Si", "Si", "Si", "Si", "Si", "Si", "Rh", "Rh", "Rh", "Rh", "Rh", "Rh", "Si", "Si", "Si", "Si", "Si", "Si", "Rh", "Rh", "Rh", "Rh", "Rh", "Rh", "Si", "Si", "Si", "Si", "Si", "Si", "Rh", "Rh", "Rh"], "cartesian_positions_angstrom": [[-6.434, -7.48, -17.134], [-3.345, -3.642, -16.94], [-6.476, -0.628, -16.898], [-5.509, -9.847, -16.632], [-5.522, -2.909, -16.484], [-8.072, -9.076, -16.223], [-7.216, -4.653, -16.067], [-3.22, -5.821, -16.095], [-3.993, -8.082, -15.977], [-1.703, -2.321, -15.89], [-4.012, -1.162, -15.533], [-5.586, -6.358, -15.257], [-7.869, -7.114, -14.847], [-4.819, -4.261, -14.612], [-1.593, -0.607, -14.27], [-7.756, -9.749, -13.907], [-1.557, -4.94, -13.859], [-3.159, -2.363, -13.283], [-6.392, -2.37, -13.245], [-3.286, -7.758, -13.276], [-3.007, -4.33, -13.136], [-9.295, -9.756, -13.09], [-6.145, -7.636, -13.15], [-6.436, -4.336, -13.033], [-6.28, -9.572, -13.011], [-3.18, -6.989, -11.437], [-3.167, -1.876, -11.369], [-3.158, -5.072, -11.388], [-6.282, -1.899, -11.337], [-6.263, -6.95, -11.35], [-6.279, -5.054, -11.311], [-6.267, -0.026, -11.292], [-3.124, -0.0, -11.268], [-7.876, -7.64, -10.499], [-1.587, -2.572, -10.475], [-4.714, -2.56, -10.453], [-4.701, -4.512, -10.434], [-1.591, -4.53, -10.422], [-4.691, -9.605, -10.408], [-4.704, -7.643, -10.438], [-7.852, -9.597, -10.393], [-1.576, -1.893, -8.644], [-7.868, -6.99, -8.655], [-4.71, -5.09, -8.622], [-7.87, -5.095, -8.623], [-4.716, -1.888, -8.626], [-1.563, 0.003, -8.607], [-4.714, 0.01, -8.601], [-4.712, -6.983, -8.622], [-6.29, -4.518, -7.72], [-6.283, -9.611, -7.704], [-3.145, -4.514, -7.708], [-3.142, -9.613, -7.698], [-6.293, -2.554, -7.728], [-6.294, -7.648, -7.731], [-3.144, -2.552, -7.722], [-3.14, -7.652, -7.721], [-3.145, -5.089, -5.9], [-3.144, -6.984, -5.903], [-6.291, -5.089, -5.905], [-6.293, -6.985, -5.908], [-3.145, -10.19, -5.895], [-6.292, -1.89, -5.905], [-6.289, -10.186, -5.898], [-3.145, -1.886, -5.901], [-4.718, -7.645, -4.994], [-4.718, -9.611, -4.994], [-7.864, -7.645, -4.994], [-7.864, -9.611, -4.994], [-1.573, -2.548, -4.994], [-1.573, -4.514, -4.994], [-4.718, -2.548, -4.994], [-4.718, -4.514, -4.994], [-1.573, -5.086, -3.178], [-7.864, -6.978, -3.178], [-4.718, -5.086, -3.178], [-4.718, -6.978, -3.178], [-7.864, -10.184, -3.178], [-4.718, -1.881, -3.178], [-4.718, -10.184, -3.178], [-1.573, -1.881, -3.178], [-3.145, -7.645, -2.27], [-3.145, -9.611, -2.27], [-6.291, -7.645, -2.27], [-6.291, -9.611, -2.27], [-6.291, -2.548, -2.27], [-6.291, -4.514, -2.27], [-3.145, -2.548, -2.27], [-3.145, -4.514, -2.27], [-6.291, -5.086, -0.454], [-6.291, -6.978, -0.454], [-3.145, -5.086, -0.454], [-3.145, -6.978, -0.454], [-6.291, -10.184, -0.454], [-3.145, -1.881, -0.454], [-3.145, -10.184, -0.454], [-6.291, -1.881, -0.454], [-7.864, -7.645, 0.454], [-7.864, -9.611, 0.454], [-4.718, -7.645, 0.454], [-4.718, -9.611, 0.454], [-4.718, -2.548, 0.454], [-4.718, -4.514, 0.454], [-1.573, -2.548, 0.454], [-1.573, -4.514, 0.454], [-4.718, -5.086, 2.27], [-4.718, -6.978, 2.27], [-1.573, -5.086, 2.27], [-7.864, -6.978, 2.27], [-4.718, -10.184, 2.27], [-1.573, -1.881, 2.27], [-7.864, -10.184, 2.27], [-4.718, -1.881, 2.27], [-6.291, -7.645, 3.178], [-6.291, -9.611, 3.178], [-3.145, -7.645, 3.178], [-3.145, -9.611, 3.178], [-3.145, -2.548, 3.178], [-3.145, -4.514, 3.178], [-6.291, -2.548, 3.178], [-6.291, -4.514, 3.178], [-3.145, -5.086, 4.994], [-3.145, -6.978, 4.994], [-6.291, -5.086, 4.994], [-6.291, -6.978, 4.994], [-3.145, -10.184, 4.994], [-6.291, -1.881, 4.994], [-6.291, -10.184, 4.994], [-3.145, -1.881, 4.994], [-4.722, -7.644, 5.9], [-4.715, -9.607, 5.89], [-7.862, -7.642, 5.9], [-7.864, -9.604, 5.887], [-1.57, -2.544, 5.915], [-1.575, -4.507, 5.909], [-4.717, -2.547, 5.906], [-4.721, -4.509, 5.909], [-4.715, 0.015, 7.695], [-1.559, 0.009, 7.701], [-7.88, -5.078, 7.729], [-4.736, -5.08, 7.73], [-4.738, -6.972, 7.711], [-7.869, -6.972, 7.71], [-4.705, -1.882, 7.721], [-1.551, -1.887, 7.744], [-6.281, -9.598, 8.565], [-3.138, -9.606, 8.599], [-3.16, -7.642, 8.598], [-6.303, -7.638, 8.633], [-3.166, -4.499, 8.647], [-3.138, -2.544, 8.647], [-6.311, -4.506, 8.653], [-6.258, -2.543, 8.668], [-3.162, 0.012, 10.355], [-3.181, -6.939, 10.381], [-6.234, 0.006, 10.42], [-6.357, -5.078, 10.468], [-3.199, -5.065, 10.464], [-3.111, -1.878, 10.46], [-6.328, -6.96, 10.464], [-6.188, -1.878, 10.493], [-4.712, -9.591, 11.209], [-7.824, -9.57, 11.205], [-7.927, -7.654, 11.304], [-4.805, -4.48, 11.382], [-1.634, -4.462, 11.37], [-1.507, -2.429, 11.407], [-4.727, -7.573, 11.394], [-4.617, -2.469, 11.564], [-1.86, 0.025, 12.842], [-4.794, -4.911, 13.136], [-1.66, -4.354, 13.181], [-7.287, -10.012, 13.341], [-4.182, -7.048, 13.681], [-8.292, -7.863, 13.745], [-1.296, -1.978, 13.812], [-3.701, -3.119, 14.124], [-5.415, -1.602, 14.252], [-6.738, -6.07, 14.34], [-5.835, -8.44, 14.486], [-3.527, -9.63, 14.626], [-5.937, -3.67, 15.663], [-2.747, -0.456, 15.812], [-4.817, -6.067, 15.851], [-7.938, -9.513, 16.001], [-2.655, -7.192, 15.965], [-1.88, -2.788, 15.98], [-7.432, -5.452, 16.588], [-4.303, -2.178, 16.695], [-4.262, -8.95, 16.823], [-3.438, -4.433, 16.839], [-6.53, -1.105, 16.899], [-6.412, -7.778, 16.822], [-7.393, -3.523, 18.188], [-4.25, -0.025, 18.239], [-4.256, -6.793, 18.276], [-5.261, -4.503, 18.357], [-2.137, -1.097, 18.307], [-8.385, -7.86, 18.32], [-5.85, -1.689, 19.169], [-5.869, -8.458, 19.191], [-2.715, -5.087, 19.179], [-6.792, -6.178, 19.236], [-3.639, -2.76, 19.215], [-3.654, -9.538, 19.179], [-5.866, -3.808, 20.637], [-2.686, -0.379, 20.601], [-2.699, -7.199, 20.645], [-4.862, -6.156, 20.719], [-1.707, -2.755, 20.686], [-8.004, -9.526, 20.687], [-7.39, -5.57, 21.592], [-4.249, -2.159, 21.544], [-4.233, -8.952, 21.593], [-3.315, -4.454, 21.563], [-6.459, -1.072, 21.525], [-6.485, -7.869, 21.627], [-7.394, -3.437, 23.01], [-4.284, -0.141, 22.91], [-4.285, -6.868, 22.981], [-5.26, -4.504, 23.136], [-2.099, -1.142, 23.045], [-8.392, -7.902, 23.24], [-5.894, -1.62, 24.0], [-5.859, -8.522, 23.953], [-2.718, -5.041, 23.846], [-6.776, -6.166, 24.016], [-3.65, -2.841, 23.974], [-3.624, -9.578, 23.936]]}}, {"contact_face": "(100)", "contact_strains_percent": [2.6, -5.0], "area_angstrom2": 64.1, "formula": "Al36Ga40N76Rh42Si43", "electron_barrier_eV": 1.84, "hole_barrier_eV": 2.35, "interface_energy_J_per_m2": 1.76, "rough_electron_barrier_at_the_opposite_face_eV": 1.58, "k_mesh": [4, 4, 1], "largest_force_eV_per_angstrom": 0.11, "relaxation_settled": true, "thickest_mixed_layer_angstrom": 0.0, "contact_atoms": 85, "contact_atoms_over_3.6_angstrom_from_the_semiconductors": 62, "structure_from_the_learned_potential": {"lattice_angstrom": [[-6.291, 0.0, 0.0], [-3.145, -10.195, 0.0], [0.675, -4.781, 43.795]], "species": ["Si", "Rh", "Si", "Rh", "Rh", "Si", "Rh", "Rh", "Si", "Si", "Rh", "Si", "Rh", "Rh", "Rh", "Si", "Si", "Si", "Ga", "Ga", "Ga", "N", "N", "N", "Ga", "N", "N", "N", "N", "Al", "N", "Al", "Al", "Al", "Ga", "N", "Ga", "N", "N", "Ga", "Ga", "N", "N", "N", "Al", "Al", "N", "Al", "N", "Al", "N", "N", "N", "N", "Ga", "Ga", "Ga", "Ga", "Al", "N", "Al", "N", "Al", "N", "Al", "N", "Ga", "N", "Ga", "N", "Ga", "N", "Ga", "N", "Al", "N", "Al", "N", "Al", "N", "Al", "N", "Ga", "N", "Ga", "N", "Ga", "N", "Ga", "N", "Al", "N", "Al", "N", "Al", "N", "Al", "N", "Ga", "N", "Ga", "N", "Ga", "N", "Ga", "N", "Al", "N", "Al", "N", "Al", "N", "Al", "N", "Ga", "N", "Ga", "N", "Ga", "N", "Ga", "N", "Al", "N", "Al", "N", "Al", "N", "Al", "N", "Ga", "N", "Ga", "N", "Ga", "N", "Ga", "N", "Al", "Al", "Al", "Al", "N", "N", "N", "N", "N", "N", "Ga", "Ga", "N", "Ga", "Ga", "N", "Al", "Al", "Al", "N", "N", "N", "N", "Al", "N", "N", "Ga", "N", "Ga", "Ga", "N", "Ga", "Si", "Si", "Rh", "Rh", "Rh", "Si", "Si", "Si", "Si", "Rh", "Rh", "Rh", "Si", "Si", "Si", "Rh", "Rh", "Rh", "Si", "Si", "Si", "Rh", "Rh", "Rh", "Si", "Rh", "Rh", "Rh", "Si", "Si", "Si", "Si", "Si", "Si", "Rh", "Rh", "Rh", "Rh", "Rh", "Rh", "Si", "Si", "Si", "Si", "Si", "Si", "Rh", "Rh", "Rh", "Rh", "Rh", "Rh", "Si", "Si", "Si", "Si", "Si", "Si", "Rh", "Rh", "Rh", "Rh", "Rh", "Rh", "Si", "Si", "Si"], "cartesian_positions_angstrom": [[-6.953, -9.108, -17.607], [-5.994, -6.747, -17.425], [-6.908, -2.394, -17.275], [-2.877, -3.212, -17.27], [-5.752, -0.21, -17.017], [-4.361, -4.974, -16.434], [-2.137, -5.827, -16.038], [-5.217, -9.267, -16.056], [-2.953, -8.15, -15.993], [-3.553, -1.01, -15.976], [-5.083, -2.72, -15.472], [-6.836, -7.372, -15.355], [-1.551, -1.992, -15.048], [-4.615, -6.796, -14.916], [-7.672, -9.389, -14.551], [-1.689, -4.377, -14.21], [-4.82, -4.673, -14.002], [-4.626, -10.119, -13.914], [-3.31, -2.345, -13.333], [-6.259, -2.373, -13.255], [-3.216, -7.672, -13.166], [-6.424, -4.478, -13.119], [-3.219, -4.384, -13.105], [-3.162, -9.616, -13.088], [-6.042, -7.695, -13.072], [-6.03, -9.628, -12.994], [-3.194, -1.888, -11.428], [-6.29, -1.884, -11.402], [-3.11, -6.977, -11.381], [-3.16, -5.078, -11.334], [-6.283, -6.984, -11.34], [-6.341, -5.096, -11.322], [-6.254, 0.002, -11.302], [-3.12, -0.017, -11.262], [-1.598, -2.556, -10.496], [-4.748, -4.53, -10.462], [-4.732, -2.57, -10.46], [-1.602, -4.515, -10.44], [-7.841, -9.615, -10.419], [-7.853, -7.665, -10.428], [-4.69, -7.663, -10.409], [-4.682, -9.623, -10.393], [-1.58, -1.898, -8.672], [-4.724, -1.895, -8.656], [-4.727, -5.091, -8.617], [-7.874, -5.089, -8.611], [-7.861, -6.984, -8.635], [-4.711, -0.0, -8.597], [-4.71, -6.982, -8.626], [-1.559, -0.005, -8.589], [-6.298, -4.518, -7.725], [-3.156, -4.516, -7.724], [-6.284, -9.618, -7.71], [-3.135, -9.618, -7.704], [-6.299, -2.555, -7.729], [-3.148, -2.554, -7.726], [-6.288, -7.652, -7.71], [-3.138, -7.652, -7.704], [-3.146, -5.086, -5.895], [-3.145, -6.981, -5.906], [-6.291, -5.087, -5.896], [-6.29, -6.982, -5.909], [-3.143, -10.191, -5.886], [-6.293, -1.89, -5.918], [-6.29, -10.189, -5.889], [-3.146, -1.888, -5.917], [-4.718, -7.645, -4.994], [-4.718, -9.611, -4.994], [-7.864, -7.645, -4.994], [-7.864, -9.611, -4.994], [-1.573, -2.548, -4.994], [-1.573, -4.514, -4.994], [-4.718, -2.548, -4.994], [-4.718, -4.514, -4.994], [-1.573, -5.086, -3.178], [-7.864, -6.978, -3.178], [-4.718, -5.086, -3.178], [-4.718, -6.978, -3.178], [-7.864, -10.184, -3.178], [-4.718, -1.881, -3.178], [-4.718, -10.184, -3.178], [-1.573, -1.881, -3.178], [-3.145, -7.645, -2.27], [-3.145, -9.611, -2.27], [-6.291, -7.645, -2.27], [-6.291, -9.611, -2.27], [-6.291, -2.548, -2.27], [-6.291, -4.514, -2.27], [-3.145, -2.548, -2.27], [-3.145, -4.514, -2.27], [-6.291, -5.086, -0.454], [-6.291, -6.978, -0.454], [-3.145, -5.086, -0.454], [-3.145, -6.978, -0.454], [-6.291, -10.184, -0.454], [-3.145, -1.881, -0.454], [-3.145, -10.184, -0.454], [-6.291, -1.881, -0.454], [-7.864, -7.645, 0.454], [-7.864, -9.611, 0.454], [-4.718, -7.645, 0.454], [-4.718, -9.611, 0.454], [-4.718, -2.548, 0.454], [-4.718, -4.514, 0.454], [-1.573, -2.548, 0.454], [-1.573, -4.514, 0.454], [-4.718, -5.086, 2.27], [-4.718, -6.978, 2.27], [-1.573, -5.086, 2.27], [-7.864, -6.978, 2.27], [-4.718, -10.184, 2.27], [-1.573, -1.881, 2.27], [-7.864, -10.184, 2.27], [-4.718, -1.881, 2.27], [-6.291, -7.645, 3.178], [-6.291, -9.611, 3.178], [-3.145, -7.645, 3.178], [-3.145, -9.611, 3.178], [-3.145, -2.548, 3.178], [-3.145, -4.514, 3.178], [-6.291, -2.548, 3.178], [-6.291, -4.514, 3.178], [-3.145, -5.086, 4.994], [-3.145, -6.978, 4.994], [-6.291, -5.086, 4.994], [-6.291, -6.978, 4.994], [-3.145, -10.184, 4.994], [-6.291, -1.881, 4.994], [-6.291, -10.184, 4.994], [-3.145, -1.881, 4.994], [-4.717, -7.642, 5.903], [-4.718, -9.606, 5.911], [-7.863, -7.649, 5.892], [-7.868, -9.612, 5.917], [-1.572, -2.542, 5.892], [-1.575, -4.505, 5.886], [-4.718, -2.542, 5.898], [-4.716, -4.508, 5.897], [-7.866, -5.088, 7.675], [-4.712, -5.088, 7.693], [-1.575, 0.021, 7.722], [-4.73, 0.019, 7.734], [-1.573, -1.874, 7.717], [-7.856, -6.981, 7.715], [-4.714, -1.877, 7.733], [-4.71, -6.982, 7.741], [-6.297, -4.503, 8.564], [-3.137, -4.517, 8.598], [-3.135, -2.556, 8.606], [-6.294, -2.537, 8.609], [-6.294, -9.608, 8.64], [-6.295, -7.651, 8.625], [-3.124, -7.65, 8.63], [-3.164, -9.607, 8.672], [-6.349, -5.095, 10.333], [-3.095, -5.102, 10.397], [-3.174, 0.023, 10.445], [-3.102, -1.864, 10.448], [-6.307, -1.84, 10.448], [-6.303, -6.976, 10.465], [-3.072, -6.99, 10.47], [-0.034, 0.042, 10.512], [-4.736, -4.449, 11.138], [-1.559, -4.473, 11.232], [-1.547, -2.592, 11.302], [-7.875, -9.638, 11.346], [-4.689, -7.562, 11.335], [-4.7, -2.379, 11.332], [-4.794, -9.559, 11.402], [-7.811, -7.702, 11.488], [-4.989, -4.865, 12.776], [-5.224, -9.555, 13.169], [-4.381, -0.459, 13.368], [-7.395, -3.936, 13.538], [-4.416, -7.075, 13.722], [-2.194, -6.189, 13.752], [-5.361, -2.634, 13.75], [-2.796, -2.116, 14.22], [-2.874, -8.982, 14.318], [-6.97, -8.017, 14.331], [-0.714, -1.037, 14.455], [-3.702, -4.419, 14.619], [-6.052, -5.72, 14.689], [-6.927, -9.962, 15.844], [-6.961, -3.164, 15.903], [-4.713, -2.008, 15.921], [-4.767, -8.844, 15.966], [-7.904, -5.499, 16.074], [-3.802, -6.551, 16.073], [-6.324, -0.336, 16.782], [-6.34, -7.248, 16.901], [-5.345, -4.782, 16.911], [-8.472, -8.248, 16.863], [-2.177, -1.393, 16.872], [-3.179, -3.672, 16.926], [-4.386, -0.399, 18.32], [-1.225, -3.769, 18.367], [-4.38, -7.179, 18.363], [-5.324, -2.68, 18.355], [-2.179, -6.115, 18.4], [-5.322, -9.514, 18.345], [-2.782, -2.074, 19.222], [-5.933, -5.491, 19.241], [-2.79, -8.916, 19.214], [-0.629, -1.039, 19.272], [-3.776, -4.441, 19.287], [-6.937, -7.867, 19.28], [-4.733, -2.059, 20.71], [-7.863, -5.483, 20.723], [-4.722, -8.866, 20.704], [-6.938, -3.148, 20.739], [-3.784, -6.562, 20.754], [-6.942, -9.953, 20.744], [-6.324, -0.338, 21.614], [-3.182, -3.739, 21.594], [-6.334, -7.18, 21.62], [-5.326, -4.783, 21.666], [-8.475, -8.204, 21.68], [-2.192, -1.395, 21.625], [-4.369, -0.393, 23.09], [-1.287, -3.765, 23.062], [-4.404, -7.214, 23.073], [-5.337, -2.696, 23.119], [-2.171, -6.126, 23.147], [-5.316, -9.499, 23.173], [-2.766, -2.043, 23.987], [-5.938, -5.548, 23.905], [-2.778, -8.973, 24.102], [-0.626, -1.033, 23.972], [-3.805, -4.55, 24.085], [-6.946, -7.895, 24.077], [-4.713, -2.131, 25.429], [-7.695, -5.434, 25.402], [-4.728, -8.784, 25.508], [-6.892, -3.076, 25.521], [-3.776, -6.576, 25.471], [-6.991, -9.91, 25.647]]}, "structure_relaxed_in_r2scan": {"lattice_angstrom": [[-6.291, 0.0, 0.0], [-3.145, -10.195, 0.0], [0.697, -4.816, 43.774]], "species": ["Si", "Rh", "Si", "Rh", "Rh", "Si", "Rh", "Rh", "Si", "Si", "Rh", "Si", "Rh", "Rh", "Rh", "Si", "Si", "Si", "Ga", "Ga", "Ga", "N", "N", "N", "Ga", "N", "N", "N", "N", "Al", "N", "Al", "Al", "Al", "Ga", "N", "Ga", "N", "N", "Ga", "Ga", "N", "N", "N", "Al", "Al", "N", "Al", "N", "Al", "N", "N", "N", "N", "Ga", "Ga", "Ga", "Ga", "Al", "N", "Al", "N", "Al", "N", "Al", "N", "Ga", "N", "Ga", "N", "Ga", "N", "Ga", "N", "Al", "N", "Al", "N", "Al", "N", "Al", "N", "Ga", "N", "Ga", "N", "Ga", "N", "Ga", "N", "Al", "N", "Al", "N", "Al", "N", "Al", "N", "Ga", "N", "Ga", "N", "Ga", "N", "Ga", "N", "Al", "N", "Al", "N", "Al", "N", "Al", "N", "Ga", "N", "Ga", "N", "Ga", "N", "Ga", "N", "Al", "N", "Al", "N", "Al", "N", "Al", "N", "Ga", "N", "Ga", "N", "Ga", "N", "Ga", "N", "Al", "Al", "Al", "Al", "N", "N", "N", "N", "N", "N", "Ga", "Ga", "N", "Ga", "Ga", "N", "Al", "Al", "Al", "N", "N", "N", "N", "Al", "N", "N", "Ga", "N", "Ga", "Ga", "N", "Ga", "Si", "Si", "Rh", "Rh", "Rh", "Si", "Si", "Si", "Si", "Rh", "Rh", "Rh", "Si", "Si", "Si", "Rh", "Rh", "Rh", "Si", "Si", "Si", "Rh", "Rh", "Rh", "Si", "Rh", "Rh", "Rh", "Si", "Si", "Si", "Si", "Si", "Si", "Rh", "Rh", "Rh", "Rh", "Rh", "Rh", "Si", "Si", "Si", "Si", "Si", "Si", "Rh", "Rh", "Rh", "Rh", "Rh", "Rh", "Si", "Si", "Si", "Si", "Si", "Si", "Rh", "Rh", "Rh", "Rh", "Rh", "Rh", "Si", "Si", "Si"], "cartesian_positions_angstrom": [[-7.064, -9.095, -17.561], [-6.047, -6.715, -17.397], [-6.931, -2.364, -17.303], [-2.895, -3.178, -17.288], [-5.753, -0.296, -16.846], [-4.389, -4.976, -16.461], [-2.158, -5.777, -16.061], [-5.279, -9.209, -16.049], [-2.977, -8.132, -16.055], [-3.56, -0.994, -15.935], [-5.047, -2.756, -15.468], [-6.883, -7.324, -15.326], [-1.552, -2.003, -15.028], [-4.638, -6.785, -14.921], [-7.708, -9.309, -14.536], [-1.687, -4.358, -14.211], [-4.812, -4.675, -14.004], [-4.649, -10.104, -13.941], [-3.31, -2.339, -13.34], [-6.24, -2.362, -13.271], [-3.171, -7.654, -13.217], [-6.421, -4.464, -13.103], [-3.216, -4.375, -13.093], [-3.199, -9.603, -13.096], [-6.046, -7.698, -13.084], [-6.036, -9.629, -12.987], [-3.187, -1.88, -11.408], [-6.284, -1.872, -11.392], [-3.101, -6.971, -11.381], [-3.155, -5.078, -11.339], [-6.272, -6.979, -11.324], [-6.335, -5.096, -11.325], [-6.263, 0.018, -11.323], [-3.118, -0.008, -11.27], [-1.59, -2.547, -10.514], [-4.742, -4.521, -10.445], [-4.728, -2.56, -10.471], [-1.597, -4.505, -10.426], [-7.846, -9.604, -10.413], [-7.848, -7.655, -10.444], [-4.678, -7.656, -10.434], [-4.68, -9.61, -10.377], [-1.578, -1.896, -8.665], [-4.722, -1.892, -8.645], [-4.724, -5.088, -8.625], [-7.872, -5.086, -8.618], [-7.858, -6.982, -8.625], [-4.713, 0.005, -8.61], [-4.704, -6.981, -8.624], [-1.557, 0.001, -8.597], [-6.295, -4.514, -7.717], [-3.153, -4.512, -7.715], [-6.284, -9.614, -7.705], [-3.133, -9.613, -7.696], [-6.297, -2.553, -7.736], [-3.146, -2.551, -7.734], [-6.283, -7.65, -7.721], [-3.136, -7.65, -7.712], [-3.147, -5.087, -5.901], [-3.144, -6.982, -5.9], [-6.291, -5.088, -5.902], [-6.289, -6.984, -5.904], [-3.143, -10.19, -5.894], [-6.293, -1.89, -5.912], [-6.291, -10.188, -5.897], [-3.145, -1.889, -5.91], [-4.718, -7.645, -4.994], [-4.718, -9.611, -4.994], [-7.864, -7.645, -4.994], [-7.864, -9.611, -4.994], [-1.573, -2.548, -4.994], [-1.573, -4.514, -4.994], [-4.718, -2.548, -4.994], [-4.718, -4.514, -4.994], [-1.573, -5.086, -3.178], [-7.864, -6.978, -3.178], [-4.718, -5.086, -3.178], [-4.718, -6.978, -3.178], [-7.864, -10.184, -3.178], [-4.718, -1.881, -3.178], [-4.718, -10.184, -3.178], [-1.573, -1.881, -3.178], [-3.145, -7.645, -2.27], [-3.145, -9.611, -2.27], [-6.291, -7.645, -2.27], [-6.291, -9.611, -2.27], [-6.291, -2.548, -2.27], [-6.291, -4.514, -2.27], [-3.145, -2.548, -2.27], [-3.145, -4.514, -2.27], [-6.291, -5.086, -0.454], [-6.291, -6.978, -0.454], [-3.145, -5.086, -0.454], [-3.145, -6.978, -0.454], [-6.291, -10.184, -0.454], [-3.145, -1.881, -0.454], [-3.145, -10.184, -0.454], [-6.291, -1.881, -0.454], [-7.864, -7.645, 0.454], [-7.864, -9.611, 0.454], [-4.718, -7.645, 0.454], [-4.718, -9.611, 0.454], [-4.718, -2.548, 0.454], [-4.718, -4.514, 0.454], [-1.573, -2.548, 0.454], [-1.573, -4.514, 0.454], [-4.718, -5.086, 2.27], [-4.718, -6.978, 2.27], [-1.573, -5.086, 2.27], [-7.864, -6.978, 2.27], [-4.718, -10.184, 2.27], [-1.573, -1.881, 2.27], [-7.864, -10.184, 2.27], [-4.718, -1.881, 2.27], [-6.291, -7.645, 3.178], [-6.291, -9.611, 3.178], [-3.145, -7.645, 3.178], [-3.145, -9.611, 3.178], [-3.145, -2.548, 3.178], [-3.145, -4.514, 3.178], [-6.291, -2.548, 3.178], [-6.291, -4.514, 3.178], [-3.145, -5.086, 4.994], [-3.145, -6.978, 4.994], [-6.291, -5.086, 4.994], [-6.291, -6.978, 4.994], [-3.145, -10.184, 4.994], [-6.291, -1.881, 4.994], [-6.291, -10.184, 4.994], [-3.145, -1.881, 4.994], [-4.716, -7.646, 5.912], [-4.718, -9.608, 5.905], [-7.862, -7.652, 5.9], [-7.867, -9.613, 5.91], [-1.572, -2.544, 5.901], [-1.574, -4.505, 5.88], [-4.718, -2.544, 5.909], [-4.716, -4.508, 5.888], [-7.865, -5.091, 7.681], [-4.711, -5.092, 7.698], [-1.576, 0.014, 7.73], [-4.73, 0.012, 7.742], [-1.572, -1.881, 7.715], [-7.852, -6.986, 7.708], [-4.714, -1.884, 7.732], [-4.705, -6.988, 7.735], [-6.294, -4.502, 8.554], [-3.138, -4.519, 8.589], [-3.134, -2.561, 8.627], [-6.294, -2.54, 8.629], [-6.294, -9.612, 8.632], [-6.29, -7.657, 8.637], [-3.118, -7.658, 8.642], [-3.162, -9.613, 8.662], [-6.341, -5.098, 10.336], [-3.094, -5.111, 10.403], [-3.174, 0.02, 10.458], [-3.105, -1.87, 10.448], [-6.305, -1.842, 10.448], [-6.287, -6.976, 10.451], [-3.053, -6.997, 10.459], [-0.034, 0.041, 10.526], [-4.73, -4.465, 11.131], [-1.558, -4.468, 11.203], [-1.546, -2.583, 11.34], [-7.874, -9.623, 11.332], [-4.671, -7.56, 11.355], [-4.698, -2.406, 11.355], [-4.792, -9.56, 11.386], [-7.787, -7.698, 11.496], [-5.007, -4.845, 12.791], [-5.202, -9.558, 13.189], [-4.388, -0.421, 13.346], [-7.411, -3.962, 13.503], [-4.399, -7.072, 13.709], [-2.188, -6.199, 13.794], [-5.366, -2.618, 13.706], [-2.798, -2.111, 14.26], [-2.875, -8.972, 14.306], [-6.95, -7.996, 14.292], [-0.719, -1.032, 14.462], [-3.707, -4.457, 14.653], [-6.054, -5.718, 14.7], [-6.934, -9.951, 15.832], [-6.956, -3.149, 15.912], [-4.718, -2.004, 15.884], [-4.781, -8.828, 15.931], [-7.91, -5.462, 16.098], [-3.804, -6.531, 16.086], [-6.345, -0.331, 16.768], [-6.345, -7.215, 16.894], [-5.359, -4.79, 16.919], [-8.474, -8.246, 16.803], [-2.197, -1.373, 16.857], [-3.207, -3.646, 16.922], [-4.404, -0.361, 18.284], [-1.235, -3.729, 18.354], [-4.369, -7.176, 18.355], [-5.338, -2.651, 18.344], [-2.187, -6.095, 18.407], [-5.334, -9.494, 18.336], [-2.796, -2.046, 19.217], [-5.938, -5.479, 19.237], [-2.789, -8.89, 19.214], [-0.645, -1.0, 19.253], [-3.788, -4.396, 19.266], [-6.943, -7.834, 19.253], [-4.747, -2.037, 20.699], [-7.887, -5.46, 20.712], [-4.735, -8.848, 20.699], [-6.945, -3.127, 20.732], [-3.792, -6.546, 20.745], [-6.943, -9.93, 20.736], [-6.344, -0.33, 21.613], [-3.199, -3.73, 21.587], [-6.342, -7.154, 21.615], [-5.341, -4.792, 21.631], [-8.478, -8.2, 21.664], [-2.2, -1.402, 21.616], [-4.379, -0.349, 23.073], [-1.285, -3.757, 23.058], [-4.399, -7.179, 23.076], [-5.347, -2.662, 23.096], [-2.186, -6.096, 23.142], [-5.32, -9.48, 23.16], [-2.762, -2.03, 23.964], [-5.947, -5.497, 23.903], [-2.772, -8.922, 24.072], [-0.629, -1.01, 23.971], [-3.83, -4.481, 24.045], [-6.939, -7.833, 24.08], [-4.696, -2.076, 25.386], [-7.711, -5.427, 25.416], [-4.716, -8.781, 25.48], [-6.904, -3.052, 25.522], [-3.78, -6.543, 25.465], [-6.992, -9.919, 25.573]]}}], "notes_on_the_results": {"notes": ["the search could add or remove atoms at the chemical potentials given, as if from a reservoir, and the interface energy includes what that gained; had the two crystals been their only source, with pure elements left over or the alloy's proportions shifted, the same cells would give 1.83 J/m², or less if those elements reacted in turn"]}, "run_times": ["structure search with the learned potential PET-MAD, 2 runs (229 to 237 atoms): 1,484 to 1,538 s each on 16 vCPUs (AMD EPYC).", "r²SCAN relaxation in our DFT code, 2 runs (229 to 237 atoms): 365 to 652 s each on 16 vCPUs (AMD EPYC, Intel Xeon).", "r²SCAN single point in our DFT code (229 atoms): 2,946 s on 16 vCPUs (Intel Xeon).", "r²SCAN single point in our DFT code (237 atoms): 306 s on 16 vCPUs (AMD EPYC)."]}